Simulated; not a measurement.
{"formula": "C6H12ClNO3", "space_group": "P2_1", "property": "orbital make-up of the electronic states", "method": {"name": "r²SCAN+rVV10, with Löwdin's projections of the states", "program": "our DFT code", "known_error": "In our tests on 61 crystals, our DFT code and VASP agreed within 0.05 eV on a centre and 1 point on a share nine times in ten, but another choice of orbitals often changes a share by 10 to 60% of itself, and typically moves a centre by 0.1 eV, or by 0.3 for an early metal's d and 0.7 for a metal's p."}, "notes": ["Our DFT code projects the states on free atoms' orbitals, made orthogonal by Löwdin's method, and our own script averages over energy, so counts and shares are approximate.", "A shell's centre is the mean energy of the middle 80% of its filled states, over all its element's atoms, and its marks are the means around their 10% and 90% points. Its count includes its share of the bonds, so a formally empty shell has one too.", "Energies are from the valence-band top, and states are counted down to −12 eV. A shell may have gaps between its marks, so its centre is a mean and needn't be a level. Weight in a distant band can pull a mark far out, and the centre too.", "The shares of the highest filled and the lowest empty state are means over any states that are degenerate with them. Those within 0.3 eV can differ, since a flatter band nearby can outweigh that state.", "The rest of the states lies in shells that aren't named, such as most elements' outer s, or in no orbital, as between the atoms.", "The remaining notes are on the crystal's structure and ground state.", "In a crystal of molecules, the gap in r²SCAN+rVV10 was typically 35 to 45% narrower than by G₀W₀ in our tests."], "caution": "Some of these results are doubtful; see the notes after them.", "values": {"filled_shells": {"C 2p": {"electrons_per_atom": 2.7, "centre_eV": -4.69, "lower_mark_eV": -9.0, "upper_mark_eV": -1.8}, "H 1s": {"electrons_per_atom": 0.6, "centre_eV": -5.32, "lower_mark_eV": -10.4, "upper_mark_eV": -2.1}, "O 2p": {"electrons_per_atom": 4.6, "centre_eV": -3.43, "lower_mark_eV": -8.1, "upper_mark_eV": -0.5}, "N 2p": {"electrons_per_atom": 3.9, "centre_eV": -7.2, "lower_mark_eV": -8.9, "upper_mark_eV": -3.9}, "Cl 3p": {"electrons_per_atom": 5.7, "centre_eV": -0.35, "lower_mark_eV": -1.1, "upper_mark_eV": -0.1}}, "shares_within_0.3_eV_of_the_valence_band_top_percent": {"Cl 3p": 69, "O 2p": 18, "C 2p": 8, "H 1s": 2, "N 2p": 1, "the rest": 1}, "shares_within_0.3_eV_of_the_conduction_band_bottom_percent": {"C 2p": 49, "O 2p": 32, "H 1s": 8, "N 2p": 2, "Cl 3p": 1, "the rest": 9}, "shares_of_the_highest_filled_state_percent": {"Cl 3p": 72, "O 2p": 19, "C 2p": 6, "H 1s": 1, "N 2p": 1, "the rest": 1}, "shares_of_the_lowest_empty_state_percent": {"C 2p": 47, "O 2p": 29, "H 1s": 11, "N 2p": 2, "Cl 3p": 1, "the rest": 11}}, "structure": {"cell": {"a": 5.611, "b": 10.101, "c": 7.184, "beta": 106.39}, "sites": [["C", "2a", 0.0462, 0, 0.4899], ["C", "2a", 0.055, 0.7982, 0.8825], ["C", "2a", 0.084, 0.9355, 0.8067], ["C", "2a", 0.1373, 0.5828, 0.4397], ["C", "2a", 0.166, 0.5076, 0.2644], ["C", "2a", 0.2797, 0.0174, 0.9468], ["H", "2a", -0.0129, 0.8089, 0.011], ["H", "2a", 0.0533, 0.6806, 0.4021], ["H", "2a", 0.0818, 0.2428, 0.2286], ["H", "2a", 0.1993, 0.5711, 0.152], ["H", "2a", 0.2247, 0.0301, 0.0794], ["H", "2a", 0.2959, 0.1139, 0.8836], ["H", "2a", 0.3181, 0.4363, 0.3101], ["H", "2a", 0.3385, 0.6443, 0.7191], ["H", "2a", 0.3854, 0.7506, 0.0546], ["H", "2a", 0.455, 0.5102, 0.6343], ["H", "2a", 0.4603, 0.9685, 0.9813], ["H", "2a", 0.4843, 0.6634, 0.5431], ["O", "2a", 0.087, 0.0085, 0.3343], ["O", "2a", 0.1664, 0.9174, 0.6293], ["O", "2a", 0.2788, 0.7243, 0.9263], ["N", "2a", 0.3708, 0.6013, 0.5966], ["Cl", "2a", 0.4053, 0.2892, 0.655]], "relaxed_in": "r²SCAN+rVV10", "starting_structure": "a measured one from the Crystallography Open Database"}, "ground_state": {"method": "r²SCAN+rVV10", "program": "our DFT code", "energy_above_hull_meV_per_atom": 146, "magnetic_order": "none"}, "notes_on_the_results": {"notes": ["What a shell has below the lowest energy that is counted, as in the 2s bands of N, O and F, is left out, so its count can be short. That limit may run through a band here, so the marks and centres of H 1s may depend on it."]}, "run_times": {"this_property": ["Our DFT code, r²SCAN+rVV10 single point with density of states (46 atoms, 60 k-points, 528-point k-mesh for the density of states): 1.9 min on 16 vCPUs (AMD EPYC)."]}}